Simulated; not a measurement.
{"formula": "C10H8CdCl2N2", "space_group": "Pban", "property": "electric field gradients and quadrupole couplings", "method": {"name": "r²SCAN+rVV10", "program": "dft", "known_error": "In our tests on 74 crystals, 83 quadrupole couplings of various elements lay typically 10% from the measured ones, and within 25% four times in five, though small ones can be far off."}, "notes": ["The gradients are for atoms at rest. Vzz is the tensor's principal value of largest size. A coupling is the size of eQVzz/h, for the isotope's tabulated quadrupole moment Q (Stone, IAEA, INDC(NDS)-0833, 2021). A site's number counts its element's sites in the structure's order.", "Our tests had no ²H, and no ¹⁴N in a molecule. Where water or a CH₃, NH₃ or NH₄ group turns, a measured coupling is an average, and can be far smaller.", "The remaining notes are on the crystal's structure and ground state.", "The gap in r²SCAN+rVV10 is typically 20 to 30% too narrow, by our tests."], "values": {"sites": {"N": {"Vzz_1e21_V_per_m2": -7.12, "asymmetry": 0.23, "isotope": "14N", "quadrupole_coupling_size_MHz": 3.52, "highest_NQR_line_MHz": 2.85}, "H1": {"Vzz_1e21_V_per_m2": 2.76, "asymmetry": 0.08, "isotope": "2H", "quadrupole_coupling_size_MHz": 0.191, "highest_NQR_line_MHz": 0.147}, "H2": {"Vzz_1e21_V_per_m2": 2.74, "asymmetry": 0.07, "isotope": "2H", "quadrupole_coupling_size_MHz": 0.189, "highest_NQR_line_MHz": 0.145}, "Cd": {"Vzz_1e21_V_per_m2": -7.74, "asymmetry": 0.02}, "C1": {"Vzz_1e21_V_per_m2": 3.42, "asymmetry": 0.32}, "C2": {"Vzz_1e21_V_per_m2": 3.11, "asymmetry": 0.78}, "C3": {"Vzz_1e21_V_per_m2": 3.07, "asymmetry": 0.13}, "Cl": {"Vzz_1e21_V_per_m2": -6.31, "asymmetry": 0.01, "Vzz_axis": "along a", "isotope": "35Cl", "quadrupole_coupling_size_MHz": 12.5, "highest_NQR_line_MHz": 6.23}}}, "structure": {"origin_choice": 2, "cell": {"a": 11.729, "b": 12.008, "c": 3.721}, "sites": [["N", "4g", 0.0506, 0.25, 0], ["H", "8m", 0.0429, 0.0869, 0.1677], ["H", "8m", 0.1686, 0.5783, 0.1708], ["Cd", "2a", 0.25, 0.25, 0], ["C", "4g", 0.6872, 0.25, 0], ["C", "8m", 0.0079, 0.6585, 0.0904], ["C", "8m", 0.1258, 0.6545, 0.0914], ["Cl", "4j", 0.25, 0.094, 0.5]], "relaxed_in": "r²SCAN+rVV10", "starting_structure": "a measured one from the Crystallography Open Database"}, "ground_state": {"method": "r²SCAN+rVV10", "program": "dft", "energy_above_hull_meV_per_atom": 189, "magnetic_order": "none"}, "notes_on_the_results": {"notes": ["Among the atoms of Cl, Vzz lies along 2 different directions.", "By Löwdin's projections, Cl's p orbital along the axis of Vzz holds 1.96 electrons, and the two across it 1.88 each on average. These counts move charge from anions to cations, so they compare only between sites with like neighbours, and to about 0.03 electron. In our tests an imbalance of under 0.2 electron followed the gradient poorly."]}, "run_times": {"this_property": ["r²SCAN+rVV10 single point with electric field gradients (46 atoms, 90 k-points): 17 s on 16 vCPUs (AMD EPYC).", "r²SCAN+rVV10 single point (46 atoms, 90 k-points): 19 s on 16 vCPUs (AMD EPYC).", "Together these used 9.6 vCPU-minutes."]}}